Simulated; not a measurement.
{"formula": "HgFeCl14", "space_group": "C2", "property": "refractive index and optical absorption", "method": {"name": "r²SCAN+rVV10 by independent particles, moved to HSE06's gap, without excitons, local fields, phonons or spin–orbit coupling", "program": "dft", "known_error": "We have no test on magnets, and in our tests on 54 other crystals with direct gaps over 1.2 eV, it missed the refractive index measured below the gap by 3% on average."}, "notes": ["In a magnet one shift for all transitions is crude, and those within an ion's own shell, which colour many such crystals, are missing. Local fields would lower the index and the absorption most for light polarised perpendicular to its chains. If p, d or f levels of Hg form a band edge, spin–orbit coupling mixes them, which can brighten a weak or forbidden transition, though not one that parity forbids.", "The onsets share the error of HSE06's gap. In our tests on 44 magnetic insulators of 3d metals, HSE06 missed the measured gap, mostly an edge of absorption, by 0.7 eV on average, and was usually too wide.", "The remaining notes are on the crystal's structure and ground state.", "DFT overbinds the Cl₃⁻ ion. In our test of the free ion, Cl⁻ and Cl₂ bind by 1.07 eV in CCSD(T), but by 1.50 in r²SCAN and 1.29 in HSE06. So a crystal that holds it can seem more stable than it is, by about that difference for each ion. In our tests on three salts of Br₃⁻ and I₃⁻, which are measured from the solid halogens, r²SCAN and HSE06 differed by under 0.1 eV, against 0.6 to 0.7 for those of F₃⁻.", "Without a U, the gap in r²SCAN+rVV10 of a compound with moments on an open d shell can be several times too narrow.", "r²SCAN+rVV10 can choose the wrong magnetic order, or give one to a crystal that really has none."], "caution": "Some of these results are doubtful; see the notes after them.", "structure": {"cell": {"a": 12.395, "b": 13.213, "c": 7.401, "beta": 124.59}, "sites": [["Hg", "2a", 0, 0, 0], ["Fe", "2a", 0, 0.5485, 0], ["Cl", "2b", 0, 0.3622, 0.5], ["Cl", "2b", 0, 0.8672, 0.5], ["Cl", "4c", 0.0439, 0.6151, 0.2941], ["Cl", "4c", 0.076, 0.8596, 0.8618], ["Cl", "4c", 0.1809, 0.4792, 0.1084], ["Cl", "4c", 0.1823, 0.241, 0.3214], ["Cl", "4c", 0.202, 0.3616, 0.5636], ["Cl", "4c", 0.1813, 0.1238, 0.098]], "relaxed_in": "r²SCAN+rVV10", "starting_structure": "a calculated one from the Alexandria database"}, "values": {"refractive_index_at_long_wavelengths": 2.16, "electronic_permittivity": 4.69, "refractive_index_at_589_nm": 2.38, "refractive_index_at_589_nm_by_polarisation": {"along b": 2.19, "nearly perpendicular to the bc plane": 2.2, "at 4° from c": 2.73}, "birefringence_at_long_wavelengths": 0.372, "birefringence_at_589_nm": 0.534, "abbe_number": null, "onset_of_direct_absorption_at_1_per_μm_eV": 1.27, "onset_above_band_gap_eV": 0.15, "onset_of_direct_absorption_at_10_per_μm_eV": 2.67, "direct_absorption_at_589_nm_per_μm": 2.4, "efficiency_of_an_ideal_solar_cell_0.5_μm_thick_by_direct_absorption_percent": 26.7}, "ground_state": {"method": "r²SCAN+rVV10", "program": "dft", "energy_above_hull_meV_per_atom": 147, "magnetic_order": "antiferromagnetic"}, "notes_on_the_results": {"notes": ["Every transition is moved up by 0.45 eV, which makes the least direct gap 1.12 eV, as in HSE06. That is also its band gap.", "The transition across r²SCAN+rVV10's least direct gap is forbidden or nearly so: its Kane energy 2|p|²/m is under 0.01 eV. The first transition at that point whose mean Kane energy is 1 eV or more lies 2.50 eV higher.", "The polarisations' onsets lie close together: their spread, from where one reaches 1 per μm to where all do, is 0.05 eV.", "Up to 8 eV, the mean ε₂, smoothed by 0.1 eV, has peaks of 0.90 at 1.5 eV, 6.7 at 4.2 eV and 1.1 at 6.5 eV.", "Light of 589 nm lies above the direct gap, so the index there is the real part of a complex one, which we haven't tested and which can change fast with the wavelength. The mean index rises by 0.3054 from 656 to 486 nm, for an Abbe number of 4.5, which doesn't count, since the crystal absorbs at or near those wavelengths.", "Sunlight (AM1.5G) offers 43.8 mA/cm² above the band gap of 1.12 eV, of which a film 500 nm thick on a mirror, with no reflection at its front, absorbs 35.3. With only the radiative loss of a perfect absorber with that gap, a film's efficiency would be 26.7%.", "The remaining notes are on the crystal's structure and ground state.", "The crystal's relaxation moved far from the starting structure.", "Started from a learned potential's guess instead, DFT relaxes the crystal into another form, with space group C2 and 30.15 Å³ per atom, which is 8 meV per atom lower, and which the energy above the hull doesn't count.", "The spins lie 7.4 Å or more apart and hardly couple, so they would be paramagnetic at all but the lowest temperatures."]}, "run_times": {"this_property": ["HSE06 single point with band energies, 2 runs (32 atoms, 9 k-points, bands at 5 k-points, spin-polarised): 2.4 to 2.9 min each on 32 vCPUs (Intel Xeon).", "PBEsol+U single point, 2 runs (32 atoms, 4 k-points, spin-polarised): 28 to 37 s each on 4 vCPUs (Intel Xeon).", "PBEsol+U search for the lowest filling of the orbitals (32 atoms, 4 k-points, spin-polarised, light settings): 49 s on 4 vCPUs (Intel Xeon).", "r²SCAN+rVV10 single point with independent-particle optics (32 atoms, 45 k-points, 317 bands, k·p interpolation between the k-points, spin-polarised): 8.3 min on 16 vCPUs (Intel Xeon).", "r²SCAN+rVV10 single point with independent-particle optics (32 atoms, 45 k-points, 1 k-point for the optics, 61 empty bands, spin-polarised): 6.0 min on 16 vCPUs (Intel Xeon).", "Together these used 6.7 vCPU-hours."]}}